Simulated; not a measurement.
{"formula": "Sc4Mo2In3C3", "space_group": "C2/c", "property": "electric field gradients and quadrupole couplings", "method": {"name": "r²SCAN", "program": "dft", "known_error": "In our tests on 74 crystals, 83 quadrupole couplings of various elements lay typically 10% from the measured ones, and within 25% four times in five, though small ones can be far off."}, "notes": ["The gradients are for atoms at rest. Vzz is the tensor's principal value of largest size. A coupling is the size of eQVzz/h, for the isotope's tabulated quadrupole moment Q (Stone, IAEA, INDC(NDS)-0833, 2021). A site's number counts its element's sites in the structure's order.", "Spin–orbit coupling is left out, which can move the gradients at and beside In. In our tests it moved some heavy elements' by next to nothing, and Bi's in Bi₂Se₃ by over half."], "caution": "Some of these results are doubtful; see the notes after them.", "values": {"sites": {"Sc1": {"Vzz_1e21_V_per_m2": 1.69, "asymmetry": 0.38, "isotope": "45Sc", "quadrupole_coupling_size_MHz": 8.97, "highest_NQR_line_MHz": 1.9}, "Sc2": {"Vzz_1e21_V_per_m2": 1.54, "asymmetry": 0.35, "isotope": "45Sc", "quadrupole_coupling_size_MHz": 8.17, "highest_NQR_line_MHz": 1.73}, "Mo": {"Vzz_1e21_V_per_m2": 7.88, "asymmetry": 0.55, "isotope": "95Mo", "quadrupole_coupling_size_MHz": 4.19, "highest_NQR_line_MHz": 1.19}, "In1": {"Vzz_1e21_V_per_m2": -23.8, "asymmetry": 0.34, "Vzz_axis": "at 89° to its shortest bond (to In)", "isotope": "115In", "quadrupole_coupling_size_MHz": 444, "highest_NQR_line_MHz": 73.4}, "In2": {"Vzz_1e21_V_per_m2": -23.7, "asymmetry": 0.29, "Vzz_axis": "at 88° to its shortest bond (to In)", "isotope": "115In", "quadrupole_coupling_size_MHz": 442, "highest_NQR_line_MHz": 73.2}, "C1": {"Vzz_1e21_V_per_m2": -0.96, "asymmetry": 0.74}, "C2": {"Vzz_1e21_V_per_m2": -0.61, "asymmetry": 0.52}}}, "structure": {"cell": {"a": 9.756, "b": 5.674, "c": 14.82, "beta": 102.97}, "sites": [["Sc", "8f", 0.1123, 0.0732, 0.0859], ["Sc", "8f", 0.2163, 0.0892, 0.4139], ["Mo", "8f", 0.0644, 0.4124, 0.9304], ["In", "4e", 0, 0.8857, 0.25], ["In", "8f", 0.1518, 0.4305, 0.2479], ["C", "4c", 0.25, 0.25, 0], ["C", "8f", 0.0789, 0.2629, 0.4999]], "relaxed_in": "r²SCAN", "starting_structure": "a calculated one from the Open Quantum Materials Database"}, "ground_state": {"method": "r²SCAN", "program": "dft", "energy_above_hull_meV_per_atom": 0, "magnetic_order": "none"}, "notes_on_the_results": {"notes": ["By Löwdin's projections, In1's p orbital along the axis of Vzz holds 1.05 electrons, and the two across it 0.65 each on average; In2's p orbital along the axis of Vzz holds 1.05 electrons, and the two across it 0.64 each on average. These counts move charge from anions to cations, so they compare only between sites with like neighbours, and to about 0.03 electron. In our tests such counts followed large changes of a gradient, but not always those of about 10%.", "At Sc1, Sc2, Mo, C1 and C2, a coarser mesh of k-points may change the gradient by up to a quarter, or by 0.04 × 10²¹ V/m² where it is small."]}, "run_times": {"this_property": ["r²SCAN single point with electric field gradients, 2 runs (24 atoms): 20 s (243 k-points) and 46 s (484 k-points) on 16 vCPUs.", "r²SCAN single point (24 atoms, 243 k-points): 46 s on 16 vCPUs (Intel Xeon).", "Together these used 30 vCPU-minutes."]}}